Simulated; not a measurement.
{"material": "Re(0001) on NiSi₂(110) (fluorite structure)", "family": "metal films on ceramics with which they would react", "design": {"metal": "Re(0001)", "substrate": "NiSi2(110)"}, "interface": "Re(0001) on NiSi₂(110) (fluorite structure)", "metal_structure": "hcp", "model": "A clean film on a clean face, at 0 K. It is strained to a common cell with at least six of its atoms to a layer, and never to a smaller one or a multiple of that, even where the two lattices match, so it usually meets the face at many different sites. The work of adhesion is the work to part them, or twice the metal's surface energy if that is less. The contact angle follows from it by the Young–Dupré equation.", "method": "r²SCAN+rVV10 with PAW at 450 eV, in the DFT code. The learned potential PET-MAD searched for the face's reconstruction and the film's placing, and DFT relaxed the lowest that it found, with the ceramic's lower half held and the film's outer layers rigid. There is no dipole correction. Each material's crystal and surface energy, and an insulator's band edges, were calculated once beforehand, and aren't among this design's timed runs.", "check_against_measurements": {"summary": "This method failed its check. On 45 pairs that would react, changes in the work of adhesion were 1.3 J/m² from those of liquid drops, mostly read at second hand, where 0.45 was allowed and predicting none gives 0.94. Under half of the large changes had the right sign. The drops' works were divided by 0.78, for temperature. A real drop lies on the products of its reaction, while this film lies on the unreacted crystal. The angle was not scored, and the height and any barrier are unchecked.", "properties": {}}, "work_of_adhesion_J_per_m2": 4.11, "work_to_part_J_per_m2": 4.11, "work_to_part_before_sides_relax_J_per_m2": 4.54, "work_to_part_by_PET_MAD_J_per_m2": 3.71, "given_back_as_sides_relax_J_per_m2": {"film": 0.17, "ceramic": 0.27}, "contact_angle_degrees": 74, "metal_surface_energy_J_per_m2": 3.21, "ceramic_surface_energy_mean_of_both_faces_J_per_m2": 1.48, "first_layer_above_highest_ceramic_atom_angstrom": 2.06, "first_layer_to_nearest_ceramic_atom": {"Re–Ni": {"least_angstrom": 2.59, "mean_angstrom": 2.89, "film_atoms": 16, "film_atoms_near_the_least": 12, "near_means_within_angstrom": 0.35}, "Re–Si": {"least_angstrom": 2.38, "mean_angstrom": 2.52, "film_atoms": 16, "film_atoms_near_the_least": 16, "near_means_within_angstrom": 0.35}}, "in_the_top_angstrom_of_a_cell_of_the_bare_face": "2 Si and 1 Ni", "area_angstrom2": 102.2, "film_principal_strains": [-0.0032, -0.0234], "angle_as_laid_between_film_shortest_in_plane_bond_and_face_shortest_repeat_degrees": 29.5, "k_mesh": [5, 2, 1], "crystals": ["NiSi₂ is indexed in Fm-3m, with a = 5.376 Å, as DFT relaxed it. It started from the Crystallography Open Database's entry 1537763, which PET-MAD relaxed first."], "structure_relaxed_by_PET_MAD": {"cell_angstrom": [[0.0, 5.376, 0.0], [-19.008, 0.0, 0.0], [0.0, 0.0, 27.528]], "elements": ["Ni", "Ni", "Ni", "Ni", "Ni", "Si", "Si", "Si", "Si", "Si", "Si", "Si", "Si", "Si", "Si", "Ni", "Ni", "Ni", "Ni", "Ni", "Si", "Si", "Si", "Si", "Si", "Si", "Si", "Si", "Si", "Si", "Ni", "Ni", "Ni", "Ni", "Ni", "Si", "Si", "Si", "Si", "Si", "Si", "Si", "Si", "Si", "Si", "Ni", "Ni", "Ni", "Ni", "Ni", "Si", "Si", "Si", "Si", "Si", "Si", "Si", "Si", "Si", "Si", "Ni", "Ni", "Ni", "Ni", "Ni", "Si", "Si", "Si", "Si", "Si", "Si", "Si", "Si", "Si", "Si", "Re", "Re", "Re", "Re", "Re", "Re", "Re", "Re", "Re", "Re", "Re", "Re", "Re", "Re", "Re", "Re", "Re", "Re", "Re", "Re", "Re", "Re", "Re", "Re", "Re", "Re", "Re", "Re", "Re", "Re", "Re", "Re", "Re", "Re", "Re", "Re", "Re", "Re", "Re", "Re", "Re", "Re", "Re", "Re", "Re", "Re", "Re", "Re", "Re", "Re", "Re", "Re", "Re", "Re", "Re", "Re", "Re", "Re", "Re", "Re", "Re", "Re", "Re", "Re"], "positions_angstrom": [[-13.308, 2.687, 5.594], [-9.506, 2.687, 5.594], [-5.705, 2.687, 5.594], [-1.903, 2.687, 5.594], [-17.11, 2.687, 5.594], [-15.209, 1.258, 5.5], [-11.407, 1.258, 5.5], [-7.606, 1.258, 5.5], [-3.804, 1.258, 5.5], [-0.002, 1.258, 5.5], [-15.209, 4.116, 5.5], [-11.407, 4.116, 5.5], [-7.606, 4.116, 5.5], [-3.804, 4.116, 5.5], [-0.002, 4.116, 5.5], [-15.205, 5.376, 7.509], [-11.404, 5.376, 7.509], [-7.602, 5.376, 7.509], [-3.801, 5.376, 7.509], [-19.007, 5.376, 7.509], [-13.305, 4.031, 7.402], [-9.504, 4.031, 7.402], [-5.702, 4.031, 7.402], [-1.9, 4.031, 7.402], [-17.107, 4.031, 7.402], [-13.305, 1.345, 7.402], [-9.504, 1.345, 7.402], [-5.702, 1.345, 7.402], [-1.901, 1.345, 7.402], [-17.107, 1.345, 7.402], [-13.305, 2.688, 9.35], [-9.504, 2.688, 9.35], [-5.702, 2.688, 9.35], [-1.901, 2.688, 9.35], [-17.107, 2.688, 9.35], [-15.206, 1.344, 9.35], [-11.405, 1.344, 9.35], [-7.603, 1.344, 9.35], [-3.802, 1.344, 9.35], [0.0, 1.344, 9.35], [-15.206, 4.032, 9.35], [-11.405, 4.032, 9.35], [-7.603, 4.032, 9.35], [-3.802, 4.032, 9.35], [0.0, 4.032, 9.35], [-15.215, 5.494, 11.238], [-11.418, 5.478, 11.29], [-7.579, 5.315, 11.268], [-3.788, 5.239, 11.237], [-0.006, 5.36, 11.268], [-13.318, 4.174, 11.19], [-9.532, 4.07, 11.246], [-5.684, 3.88, 11.308], [-1.883, 3.9, 11.314], [-17.09, 4.111, 11.197], [-13.313, 1.5, 11.327], [-9.469, 1.385, 11.3], [-5.671, 1.203, 11.166], [-1.92, 1.24, 11.192], [-17.134, 1.432, 11.297], [-13.437, 3.017, 13.098], [-9.464, 2.804, 13.128], [-5.593, 2.342, 13.073], [-1.923, 2.394, 13.116], [-17.114, 2.897, 13.08], [-15.205, 1.571, 13.169], [-11.513, 1.64, 13.242], [-7.609, 1.075, 13.28], [-3.772, 0.848, 13.247], [-18.871, 1.216, 13.268], [-15.298, 4.477, 13.24], [-11.44, 4.358, 13.308], [-7.397, 3.827, 13.195], [-3.796, 3.755, 13.158], [-19.152, 3.995, 13.22], [-22.637, 7.521, 15.247], [-22.621, 4.807, 15.351], [-20.275, 6.098, 15.268], [-17.826, 7.336, 15.423], [-20.26, 3.42, 15.424], [-17.842, 4.635, 15.218], [-15.459, 5.891, 15.352], [-13.097, 7.223, 15.375], [-15.48, 3.179, 15.249], [-13.12, 4.554, 15.316], [-10.746, 5.932, 15.293], [-8.396, 7.358, 15.42], [-10.721, 3.236, 15.402], [-8.395, 4.677, 15.236], [-24.986, 6.111, 15.287], [-24.983, 3.432, 15.384], [-23.438, 6.087, 17.506], [-23.42, 3.392, 17.531], [-21.064, 4.71, 17.546], [-18.693, 5.992, 17.508], [-21.052, 7.386, 17.524], [-18.666, 3.323, 17.504], [-16.302, 4.601, 17.502], [-13.933, 5.95, 17.542], [-16.281, 7.3, 17.529], [-13.912, 3.265, 17.513], [-11.563, 4.641, 17.503], [-9.175, 6.018, 17.535], [-11.55, 7.311, 17.542], [-9.169, 3.346, 17.548], [-25.827, 4.726, 17.512], [-25.784, 7.407, 17.497], [-22.625, 7.354, 19.803], [-22.625, 4.666, 19.803], [-20.249, 6.01, 19.803], [-17.873, 7.354, 19.803], [-20.249, 3.322, 19.803], [-17.873, 4.666, 19.803], [-15.497, 6.01, 19.803], [-13.121, 7.354, 19.803], [-15.497, 3.322, 19.803], [-13.121, 4.666, 19.803], [-10.745, 6.01, 19.803], [-8.37, 7.354, 19.803], [-10.745, 3.322, 19.803], [-8.37, 4.666, 19.803], [-25.001, 6.01, 19.803], [-25.001, 3.322, 19.803], [-23.417, 6.01, 22.028], [-23.417, 3.322, 22.028], [-21.041, 4.666, 22.028], [-18.665, 6.01, 22.028], [-21.041, 7.354, 22.028], [-18.665, 3.322, 22.028], [-16.289, 4.666, 22.028], [-13.913, 6.01, 22.028], [-16.289, 7.354, 22.028], [-13.913, 3.322, 22.028], [-11.537, 4.666, 22.028], [-9.161, 6.01, 22.028], [-11.537, 7.354, 22.028], [-9.161, 3.322, 22.028], [-25.793, 4.666, 22.028], [-25.793, 7.354, 22.028]]}, "structure_relaxed_by_DFT": {"cell_angstrom": [[0.0, 5.376, 0.0], [-19.008, 0.0, 0.0], [0.0, 0.0, 27.528]], "elements": ["Ni", "Ni", "Ni", "Ni", "Ni", "Si", "Si", "Si", "Si", "Si", "Si", "Si", "Si", "Si", "Si", "Ni", "Ni", "Ni", "Ni", "Ni", "Si", "Si", "Si", "Si", "Si", "Si", "Si", "Si", "Si", "Si", "Ni", "Ni", "Ni", "Ni", "Ni", "Si", "Si", "Si", "Si", "Si", "Si", "Si", "Si", "Si", "Si", "Ni", "Ni", "Ni", "Ni", "Ni", "Si", "Si", "Si", "Si", "Si", "Si", "Si", "Si", "Si", "Si", "Ni", "Ni", "Ni", "Ni", "Ni", "Si", "Si", "Si", "Si", "Si", "Si", "Si", "Si", "Si", "Si", "Re", "Re", "Re", "Re", "Re", "Re", "Re", "Re", "Re", "Re", "Re", "Re", "Re", "Re", "Re", "Re", "Re", "Re", "Re", "Re", "Re", "Re", "Re", "Re", "Re", "Re", "Re", "Re", "Re", "Re", "Re", "Re", "Re", "Re", "Re", "Re", "Re", "Re", "Re", "Re", "Re", "Re", "Re", "Re", "Re", "Re", "Re", "Re", "Re", "Re", "Re", "Re", "Re", "Re", "Re", "Re", "Re", "Re", "Re", "Re", "Re", "Re", "Re", "Re"], "positions_angstrom": [[-13.308, 2.687, 5.594], [-9.506, 2.687, 5.594], [-5.705, 2.687, 5.594], [-1.903, 2.687, 5.594], [-17.11, 2.687, 5.594], [-15.209, 1.258, 5.5], [-11.407, 1.258, 5.5], [-7.606, 1.258, 5.5], [-3.804, 1.258, 5.5], [-0.002, 1.258, 5.5], [-15.209, 4.116, 5.5], [-11.407, 4.116, 5.5], [-7.606, 4.116, 5.5], [-3.804, 4.116, 5.5], [-0.002, 4.116, 5.5], [-15.205, 5.376, 7.509], [-11.404, 5.376, 7.509], [-7.602, 5.376, 7.509], [-3.801, 5.376, 7.509], [-19.007, 5.376, 7.509], [-13.305, 4.031, 7.402], [-9.504, 4.031, 7.402], [-5.702, 4.031, 7.402], [-1.9, 4.031, 7.402], [-17.107, 4.031, 7.402], [-13.305, 1.345, 7.402], [-9.504, 1.345, 7.402], [-5.702, 1.345, 7.402], [-1.901, 1.345, 7.402], [-17.107, 1.345, 7.402], [-13.305, 2.688, 9.35], [-9.504, 2.688, 9.35], [-5.702, 2.688, 9.35], [-1.901, 2.688, 9.35], [-17.107, 2.688, 9.35], [-15.206, 1.344, 9.35], [-11.405, 1.344, 9.35], [-7.603, 1.344, 9.35], [-3.802, 1.344, 9.35], [0.0, 1.344, 9.35], [-15.206, 4.032, 9.35], [-11.405, 4.032, 9.35], [-7.603, 4.032, 9.35], [-3.802, 4.032, 9.35], [0.0, 4.032, 9.35], [-15.208, 5.521, 11.245], [-11.414, 5.51, 11.275], [-7.57, 5.3, 11.256], [-3.786, 5.211, 11.238], [-0.003, 5.349, 11.25], [-13.319, 4.188, 11.198], [-9.539, 4.077, 11.252], [-5.68, 3.864, 11.316], [-1.876, 3.888, 11.306], [-17.07, 4.107, 11.215], [-13.316, 1.519, 11.327], [-9.448, 1.389, 11.307], [-5.657, 1.201, 11.185], [-1.927, 1.234, 11.196], [-17.138, 1.439, 11.301], [-13.39, 3.029, 13.09], [-9.47, 2.799, 13.117], [-5.596, 2.344, 13.083], [-1.888, 2.403, 13.097], [-17.118, 2.892, 13.093], [-15.171, 1.588, 13.178], [-11.509, 1.629, 13.222], [-7.643, 1.053, 13.282], [-3.721, 0.835, 13.241], [-18.859, 1.207, 13.254], [-15.285, 4.49, 13.247], [-11.387, 4.37, 13.282], [-7.398, 3.832, 13.186], [-3.777, 3.747, 13.153], [-19.169, 4.01, 13.209], [-22.673, 7.519, 15.233], [-22.647, 4.798, 15.379], [-20.301, 6.083, 15.277], [-17.867, 7.328, 15.446], [-20.273, 3.406, 15.442], [-17.857, 4.632, 15.199], [-15.498, 5.906, 15.375], [-13.116, 7.24, 15.387], [-15.514, 3.19, 15.261], [-13.148, 4.563, 15.344], [-10.769, 5.94, 15.309], [-8.414, 7.352, 15.441], [-10.746, 3.252, 15.426], [-8.411, 4.687, 15.219], [-25.003, 6.112, 15.298], [-25.02, 3.426, 15.409], [-23.454, 6.083, 17.47], [-23.443, 3.391, 17.503], [-21.084, 4.7, 17.526], [-18.715, 5.992, 17.476], [-21.069, 7.375, 17.48], [-18.69, 3.333, 17.494], [-16.318, 4.607, 17.471], [-13.948, 5.955, 17.516], [-16.304, 7.3, 17.509], [-13.935, 3.273, 17.482], [-11.582, 4.638, 17.483], [-9.193, 6.018, 17.506], [-11.566, 7.306, 17.511], [-9.188, 3.351, 17.511], [-25.845, 4.722, 17.484], [-25.819, 7.395, 17.496], [-22.636, 7.356, 19.802], [-22.636, 4.668, 19.802], [-20.26, 6.012, 19.802], [-17.884, 7.356, 19.802], [-20.26, 3.323, 19.802], [-17.884, 4.668, 19.802], [-15.508, 6.012, 19.802], [-13.132, 7.356, 19.802], [-15.508, 3.323, 19.802], [-13.132, 4.668, 19.802], [-10.756, 6.012, 19.802], [-8.38, 7.356, 19.802], [-10.756, 3.323, 19.802], [-8.38, 4.668, 19.802], [-25.012, 6.012, 19.802], [-25.012, 3.323, 19.802], [-23.428, 6.012, 22.027], [-23.428, 3.324, 22.027], [-21.052, 4.668, 22.027], [-18.676, 6.012, 22.027], [-21.052, 7.356, 22.027], [-18.676, 3.324, 22.027], [-16.3, 4.668, 22.027], [-13.924, 6.012, 22.027], [-16.3, 7.356, 22.027], [-13.924, 3.324, 22.027], [-11.548, 4.668, 22.027], [-9.172, 6.012, 22.027], [-11.548, 7.356, 22.027], [-9.172, 3.324, 22.027], [-25.804, 4.668, 22.027], [-25.804, 7.356, 22.027]]}, "notes_on_the_results": {"warnings": ["The ceramic itself would cleave for less than the work of adhesion, at 2.95 J/m².", "By PET-MAD's energies of known phases, these two would react, by 0.13 eV an atom. This is their contact before any new phase has grown."]}, "run_times": ["search of a film's placings with PET-MAD (139 atoms): 145 s on 16 vCPUs (AMD EPYC).", "r²SCAN+rVV10 relaxation of a slab, 5 runs (64 to 139 atoms): 66 to 1,139 s each on 16 vCPUs (AMD EPYC, Intel Xeon)."]}